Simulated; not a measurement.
{"film": "amorphous In–Ga–Zn oxide (In:Ga:Zn = 2:1:1)", "defect": "an oxygen vacancy", "method": "Plane-wave PAW DFT in VASP 6.6.1, with the potentials In_d, Ga_d_GW, Zn, O and H, at 450 eV, in a periodic amorphous cell of about 72 metal atoms, made self-consistent at the one k-point (¼, ¼, ¼). Each run begins with a rough one in PBEsol, which in a charged cell gives a BRMIX warning, as it starts from neutral atoms. Every run is a single point at a structure that r²SCAN relaxed in our DFT code, in a cell that a learned potential had quenched. A defect's structure is a minimum from a search about one site. It needn't be the lowest there, nor its charge the stable one. The cell has one defect for about 100 O, and a uniform background cancels any charge. Its O are matched to the perfect film's by the least movement, which also names any vacant site, and a distance from the defect is from the nearest of that site and its H. r²SCAN and LAK are meta-GGAs, and HSE06 is a screened hybrid. A shift is a core electron's binding energy, as XPS sees it, less its element's mean in the perfect cell. An initial-state shift has no hole, and is that of the depth of r²SCAN's 1s level, for the metals too. A shift with the hole comes from the cost in total energy of taking an electron from one atom's O 1s, In 3d, Ga 2p or Zn 2p shell and out of the cell, while the valence electrons relax, without spin, and the atoms and the other core electrons are held. That cost less the 1s level's depth is set against its mean over eight O, or two atoms of that metal, drawn at random from the perfect cell, and the difference is added to the initial-state shift. A defect's cell is aligned with the perfect one on the levels of the half of the atoms that lie furthest from the defect. The atoms described are any hydroxyl's O, the nearest metal to any H on metal and, where electrons are trapped, the nearby metal or pair of metals whose spheres gain most s electrons in r²SCAN. Beside an H, those must also match the metals that hold the electrons in our DFT code. If that leaves no O or no metal, the most changed one is added, which is that within 4 Å whose 1s level the defect moves most, up or down. In, Ga and Zn count as bonded to O within 2.65, 2.35 and 2.5 Å, and to H within 2.45, 2.2 and 2.25, and H to O within 1.3.", "film's_making": "The film is modelled by 8 cubic, periodic and stoichiometric cells of 171 atoms, with no surface and no hydrogen of their own. A learned potential cooled each from a melt, at 10 K/ps from 1,900 to 700 K, at no pressure. r²SCAN relaxed the cells to zero pressure, though a cube keeps a shear stress of about 1 GPa, and aged them: it put a vacancy (neutral, and +2) or a proton at each O, or a hydride beside each metal atom, relaxed, undid that and relaxed again, and kept any form that was over 0.04 eV lower with no O–O or metal–metal bond. A wider search can still find lower ones. A sputtered or ALD film isn't made so, and its structure may differ.", "known_errors": "An initial-state shift can have the wrong sign beside a defect: in our first 450 or so defects, r²SCAN's hole added 0.4 to 1.0 eV at a hydroxyl, and took 0.3 to 1.0 eV from a metal with trapped electrons, 0.2 ± 0.1 from a hydride's metal and 0.1 ± 0.2 from an O beside a vacancy. Beside a charged defect that was alone, with no free carriers, the shifts would be roughly 0.2 eV higher for each positive charge and lower for each negative one, which can be 100% of them, and that isn't added. The few drawn atoms leave the zero of the shifts with a hole unsure by about 0.04 eV, or 8% of a shift of 0.5 eV. In five defects' cells, a cutoff of 600 eV or four k-points moved r²SCAN's shifts by at most 0.01 eV, or 2% of their mean size. Between gases, such shifts were within about 5% of those of PySCF with all electrons, though each metal had only two or three gases. No larger cell was tried, and no second code has repeated a film.", "lab_check": "Against hydroxyls' measured O 1s shifts in eight crystalline hydroxides and oxyhydroxides, r²SCAN's were 14% (0.16 eV) off on average, mostly too small, which passes our bar of 25%. LAK's and HSE06's were 12% off. In amorphous InGaZnO₄, ZnGa₂O₄ and ZnAl₂O₄, seven separations of O 1s from a metal's line, less the same in that metal's own oxide, were 92% (0.23 eV) off in r²SCAN, which misses that bar, though the sources themselves scatter by 0.1 to 0.3 eV. The shifts of metal–metal bonds in GaSe and InSe had the right sign and were 33% too small, but are too few for a test. No shift at a vacancy or a hydride was checked.", "series": "XPS shifts: oxygen vacancies in amorphous In–Ga–Zn oxide (In:Ga:Zn = 2:1:1)", "cell": {"name": "cell 3, site 146", "atoms_with_no_defect": "In36 Ga18 Zn18 O99", "side_Å": 13.0, "film's_density_g/cm³": 6.1}, "charge": "+2", "metals_about_the_vacant_site_in_the_perfect_film": "InGa2Zn", "atoms_within_4_Å_of_the_defect_or_described_below,_by_their_numbers_in_this_cell,_xyz_in_Å": "the vacant site: 0.00 0.00 0.00; O 102: 1.17 1.01 -0.27; Ga 44: 0.50 0.64 -1.93; Ga 46: 0.82 1.32 1.53; O 159: -1.00 1.32 1.76; In 18: -2.57 0.50 0.60; O 78: 0.69 -1.22 -2.36; O 76: -1.14 1.31 -2.47; Ga 36: 0.85 -2.68 -1.15; O 128: 2.24 0.16 2.06; O 108: -2.75 -0.97 -0.90; O 120: 2.27 -2.05 -0.11; Zn 56: 1.87 -1.69 1.79; Zn 70: 3.07 -0.30 -0.35; O 152: -2.28 -1.38 1.82; O 144: -0.43 -3.29 0.00; Zn 67: -2.20 -2.50 0.16; O 151: 0.48 -2.48 2.81; O 83: 1.67 1.24 -3.20; Zn 62: -2.18 2.83 -1.52; O 161: -1.13 3.77 -0.16", "about_this_form": ["A wider search in r²SCAN has since found a lower form at this site and charge.", "The film doesn't go back once this defect is undone, so its changes include a lasting rearrangement."], "atoms": [{"line": "O 1s of atom 108", "is": "the most changed O within 4 Å", "neighbours_(and_how_many_O_each_metal_has)": "Ga at 1.83 Å (4 O), Zn at 1.94 Å (4 O), In at 2.10 Å (5 O)", "from_the_defect_Å": 3.05, "in_the_perfect_film": "Ga at 1.82 Å (4 O), Zn at 1.91 Å (4 O), In at 2.18 Å (6 O)", "moved_from_there_Å": 0.17, "initial-state_shift_in_r²SCAN_eV": 0.15, "of_which_the_change_from_the_perfect_film_eV": 0.41, "shift_with_the_hole_eV": {"r²SCAN": 0.35, "LAK": 0.34, "HSE06": 0.34}}, {"line": "Ga 2p of atom 44", "is": "the most changed metal within 4 Å", "neighbours": "O at 1.82, 1.83, 1.86 and 1.92 Å; nearest metal Zn at 3.03 Å", "from_the_defect_Å": 2.09, "in_the_perfect_film": "O at 1.87, 1.88, 1.88 and 1.93 Å; nearest metal Ga at 3.01 Å", "moved_from_there_Å": 0.3, "initial-state_shift_in_r²SCAN_eV": 0.15, "of_which_the_change_from_the_perfect_film_eV": -0.26, "shift_with_the_hole_eV": {"r²SCAN": 0.15, "LAK": 0.14, "HSE06": 0.17}}], "other_atoms_within_4_Å": {"columns": "the atom (and its neighbours), its distance from the defect in Å, its initial-state shift in r²SCAN, and the change in that from the perfect film, in eV", "rows": ["O 102 (Ga2Zn, was InGaZn) 1.57 0.15 0.01", "Ga 46 (4 O, was 5 O) 2.18 0.38 0.21", "O 159 (In2Ga, was In2GaZn) 2.41 0.10 -0.10", "In 18 (5 O, was 6 O) 2.68 0.26 0.06", "O 78 (Ga3) 2.75 0.63 0.24", "O 76 (GaZn3) 3.02 0.62 0.13", "Ga 36 (4 O) 3.04 -0.01 0.05", "O 128 (InGaZn, was InGaZn2) 3.05 0.21 -0.09", "O 120 (InGaZn2) 3.06 0.08 0.17", "Zn 56 (4 O, was 5 O) 3.09 -0.17 -0.19", "Zn 70 (5 O, was 4 O) 3.11 0.18 0.11", "O 152 (In3Zn) 3.23 -0.20 0.05", "O 144 (GaZn2, was GaZn3) 3.32 -0.20 -0.08", "Zn 67 (4 O) 3.34 -0.39 0.07", "O 151 (InGaZn) 3.78 -0.22 -0.06", "O 83 (In2Ga, was In2Ga2) 3.82 -0.32 -0.21", "Zn 62 (4 O) 3.88 -0.09 0.08", "O 161 (InGaZn) 3.93 -0.19 0.34"]}, "initial-state_shifts_in_r²SCAN_of_the_cell's_98_O": {"mean_change_from_the_perfect_film_of_the_12_within_4_Å_eV": 0.07, "greatest_eV": {"here": 0.82, "at_the_same_sites_in_the_perfect_film": 0.96}, "number_over_+0.8_eV": {"here": 1, "at_the_same_sites_in_the_perfect_film": 1}}, "rough_addition_to_the_shifts_beside_the_defect_if_it_were_alone,_with_no_background_or_free_carriers,_as_a_point_charge_in_the_film's_calculated_static_permittivity_eV": 0.37, "mean_seconds_for_one_hole_on_16_vCPUs,_with_the_last_two_starting_from_r²SCAN's_orbitals": {"the start in PBEsol": 251, "r²SCAN": 432, "LAK": 576, "HSE06": 2662}, "run_times": ["r²SCAN ground state, with core levels and field gradients, in VASP, 2 runs (170 to 171 atoms): 623 to 831 s each on 16 vCPUs (AMD EPYC, Intel Xeon).", "single points with a core hole in r²SCAN, then LAK, then HSE06, in VASP, 2 runs (170 atoms): 3,774 to 4,070 s each on 16 vCPUs (AMD EPYC).", "LAK ground state, with core levels and field gradients, in VASP (170 atoms): 947 s on 16 vCPUs (Intel Xeon).", "HSE06 ground state, with core levels and field gradients, in VASP (170 atoms): 3,947 s on 16 vCPUs (AMD EPYC)."]}